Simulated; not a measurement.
{"formula": "Ag6Zn6In", "space_group": "P6/mmm", "property": "optical response and colour of a metal", "method": {"name": "r²SCAN", "program": "dft", "known_error": "In our tests on 21 metals, its reflectance near 633 nm missed the measured one by 4 percentage points in the median, but by 19 to 28 in copper, TiN and AuAl₂, and in an earlier test by 38 in VN."}, "notes": ["The spectrum is that of independent particles, without local fields or spin–orbit coupling. The free electrons' damping isn't calculated, but taken as 0.1 eV. The transitions between bands are smeared by 0.1 eV, and their lifetimes, which would smooth peaks and dips, are left out.", "A reflectance is a flat surface's at normal incidence, and the colour is that of its mirror reflection in daylight. They and ε are means over polarisations. The film is free-standing and has that mean ε, and the sunlight is AM1.5G. The sphere is far smaller than the wavelength, and a value for a range is a mean over photon energy.", "r²SCAN puts the filled d bands of Ag too high, so any transitions from them begin too low, in a true metal by some tenths of an eV.", "The lowest plasmon is taken as the first energy at which ε₁ rises through zero with an ε₂ under 2, or under 5 if that zero is sharp. The strongest peak of energy loss can lie far higher. Over 8 eV ε₁ often grazes zero, so the plasmon can be many eV wide, and another zero could have counted. Its energy hasn't been tested against measurement."], "structure": {"cell": {"a": 5.131, "c": 9.386}, "sites": [["Ag", "2c", "1/3", "2/3", 0], ["Ag", "2d", "1/3", "2/3", 0.5], ["Ag", "2e", 0, 0, 0.3555], ["Zn", "6i", 0.5, 0, 0.2495], ["In", "1a", 0, 0, 0]], "relaxed_in": "r²SCAN", "starting_structure": "a calculated one from the Alexandria database"}, "values": {"unscreened_plasma_energy_of_free_electrons_eV": 5.92, "least_unscreened_plasma_energy_over_polarisations_eV": 5.69, "polarisation_of_plasmon_and_onset": "along c", "lowest_plasmon_eV": 10.13, "interband_onset_eV": null, "reflectance_percent": {"450 nm": 76, "550 nm": 77, "633 nm": 80, "650 nm": 80}, "permittivity_at_633_nm": {"ε1": -25, "ε2": 21}, "interband_ε2": {"0.5 eV": 83, "0.75 eV": 81, "1 eV": 71, "1.25 eV": 59, "1.5 eV": 42, "2 eV": 20, "3 eV": 7.9, "5 eV": 3.2}, "plasmonic_quality_−ε1/ε2_at_633_nm": 1.2, "colour_CIELAB": {"L*": 90, "a*": 2, "b*": 1, "C*": 2}, "sunlight_absorbed_by_an_opaque_piece_percent": 22, "daylight_through_a_10_nm_film_percent": 19, "width_of_hyperbolic_range_eV": 0.0, "absorption_of_a_small_sphere_in_water_um2_per_um3": {"400 to 700 nm": 11, "700 to 1350 nm": 2.1}, "mean_interband_ε2_from_800_to_2500_nm": 68}, "ground_state": {"method": "r²SCAN", "program": "dft", "energy_above_hull_meV_per_atom": 31, "magnetic_order": "none"}, "notes_on_the_results": {"notes": ["The free electrons' plasma energy is 5.92 eV (5.7 across c and 6.4 along c). The plasmon is given for light polarised along c, where the crystal conducts best. With the transitions between bands, the lowest plasmon lies at 10.13 eV, where that polarisation's ε₁ rises through zero and ε₂, with the free electrons' part, is 1.5.", "For light polarised along c, the ε₂ of the transitions between bands is already over 1 at 0.3 eV, the lowest energy that is looked at, so no onset is given. A clear window, in which it stays under 1 just above the plasmon, is looked for only where the plasmon lies under 5 eV.", "At 633 nm, depending on the polarisation, it reflects 79% across c and 81% along c, a contrast of 3 points by the unrounded values.", "The absorption of a small sphere of it in water has no strong, clear peak between 0.5 and 5 eV, but rises to 159 μm² per μm³ by 5 eV. The sphere's plasmon needs ε₁ near −3.5 and a small ε₂."]}, "run_times": {"this_property": ["r²SCAN single point with independent-particle optics (13 atoms, 405 k-points, 165 bands, k·p interpolation between the k-points): 2.6 min on 4 vCPUs (Intel Xeon)."]}}